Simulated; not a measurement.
{"formula": "LiOsO3", "space_group": "R3c", "property": "altermagnetism and spin splitting", "method": {"name": "r²SCAN", "program": "dft", "known_error": "Its classing of a given order agreed with a second analysis for all 137 antiferromagnets in our tests, and r²SCAN overstated the largest splitting by 40% in the one metal that we set against photoemission (Yang et al., arXiv:2405.12575)."}, "notes": ["In the calculated order, spins are opposed in all of the Os–Os pairs at 3.66 Å and in none at 5.04 Å. The real crystal's pattern can be another.", "A mean splitting is over a k-mesh with points where symmetry allows no splitting, which in our tests made it typically 5% too low, and can hide most of a small one.", "The remaining notes are on the crystal's structure and ground state.", "With spin–orbit coupling a gap in r²SCAN is usually too narrow, so it needn't be nearer the real one than the gap without.", "The magnetic orders were compared without spin–orbit coupling, which is strong on Os, and can change which is lowest.", "r²SCAN can choose the wrong magnetic order, or give one to a crystal that really has none."], "caution": "The crystal's structure or ground state is in some doubt; see the notes after the results.", "structure": {"cell": {"a": 5.043, "c": 13.32}, "sites": [["Li", "6a", 0, 0, 0], ["Os", "6a", 0, 0, 0.2147], ["O", "18b", 0.0393, 0.3379, 0.2949]], "relaxed_in": "r²SCAN", "starting_structure": "a calculated one from the Materials Project"}, "values": {"is_altermagnet": true, "largest_spin_moment_within_a_sphere_μB": 1.03, "wave_type": "g", "mean_splitting_in_the_top_1_eV_of_filled_states_eV": 0.054, "mean_splitting_in_the_bottom_1_eV_of_empty_states_eV": 0.06, "largest_splitting_in_those_filled_states_eV": 0.296, "is_clearly_below_other_sorts_of_order": true, "best_other_order_less_best_altermagnet_meV_per_magnetic_atom": 115}, "ground_state": {"method": "r²SCAN", "program": "dft", "energy_above_hull_meV_per_atom": 0, "magnetic_order": "antiferromagnetic"}, "notes_on_the_results": {"notes": ["It is an altermagnet, of g-wave type. No translation or inversion takes one spin's atoms to the other's, but a glide reflection does. So the two spins' bands are split, with a sign that changes across four surfaces through Γ. Of the orders that were searched, the best that isn't an altermagnet lies 116 meV per Os higher. That compares the best order of each sort on the structure and k-points of the search's rougher runs, and so leaves out what each gains by relaxing. An order that alternates from cell to cell is no altermagnet. For each of the 3 distinct ways to double the cell, the one that is most like this order was also run, with no atom moved from this order's own relaxed structure. The lowest of those, which alternates across the (012) planes, lies 115 meV per Os higher. The energy that is given for the best other order counts the lowest of the doubled cells too.", "The splittings leave out spin–orbit coupling, and are between each band and the same band of the other spin at its k-point. The largest splitting found in the top 1 eV of the filled states is 0.30 eV, between −0.61 and −0.32 eV from the valence top, at a point near k = (0.27, 0.18, 1.18). Bands are paired in order of energy, which understates a splitting where they cross. Here k is in the reciprocal axes of the conventional cell. Spin–orbit coupling can quench or turn the moments of Os, so the real order is unsure.", "The remaining notes are on the crystal's structure and ground state.", "Without a U, the gap in r²SCAN of a compound with moments on an open d shell can be several times too narrow."]}, "run_times": {"this_property": ["r²SCAN single point (10 atoms, 6×6×6 k-mesh, spin-polarised): 14 s on 4 vCPUs (AMD EPYC).", "r²SCAN single point, 3 runs (20 atoms, 108 k-points, spin-polarised): 11 to 21 s each on 16 vCPUs (AMD EPYC), summing to 45 s.", "Together these used 13 vCPU-minutes."]}}